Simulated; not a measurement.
{"formula": "Sn2GeF8", "space_group": "C2/m", "property": "Mössbauer parameters", "of": {"nucleus": "119Sn"}, "method": {"name": "r²SCAN+rVV10", "program": "dft", "known_error": "In our tests its isomer shifts missed 27 measured ones by 0.12 mm/s on average, and its splittings were typically a quarter off, and too large for tin(II)."}, "notes": ["The parameters are for atoms at rest. Velocities are for the γ ray of 23.87 keV. The splitting has the sign of eQVzz, for the excited level's tabulated quadrupole moment Q of −132 mb (Stone, IAEA, INDC(NDS)-0833, 2021).", "The isomer shift is against CaSnO₃ or SnO₂, from the density at the nucleus by a straight line that is fitted to the measured shifts of 27 sites. How well it ranks similar crystals hasn't been tested.", "Spin–orbit coupling is left out, which can move the gradients at and beside Sn. In our tests it moved some heavy elements' by next to nothing, and Bi's in Bi₂Se₃ by over half.", "The remaining notes are on the crystal's structure and ground state.", "The gap of a halide in r²SCAN+rVV10 is typically 25 to 35% too narrow, by our tests."], "structure": {"cell": {"a": 9.406, "b": 7.13, "c": 5.32, "beta": 105.67}, "sites": [["Sn", "4i", 0.355, 0, 0.7097], ["Ge", "2a", 0, 0, 0], ["F", "4i", 0.1148, 0, 0.7795], ["F", "4i", 0.3999, 0, 0.1167], ["F", "8j", 0.1152, 0.1785, 0.1966]], "relaxed_in": "r²SCAN+rVV10", "starting_structure": "a calculated one from the Alexandria database"}, "values": {"sites": {"Sn": {"isomer_shift_mm_per_s": 3.85, "quadrupole_splitting_mm_per_s": 1.95, "Vzz_1e21_V_per_m2": -23.4, "asymmetry": 0.2, "Vzz_axis": "at 12° to its shortest bond (to F)"}}}, "ground_state": {"method": "r²SCAN+rVV10", "program": "dft", "energy_above_hull_meV_per_atom": 24, "magnetic_order": "none"}, "notes_on_the_results": {"notes": ["By Löwdin's projections, Sn's valence shell holds 1.81 s and 1.02 p electrons, of which the p orbital along the axis of Vzz holds 0.47 electrons, and the two across it 0.28 each on average. These counts move charge from anions to cations, so they compare only between sites with like neighbours, and to about 0.03 electron. In our tests an imbalance of under 0.2 electron followed the gradient poorly. In a few test crystals an s electron was worth about +3.6 mm/s of shift, and a p electron −0.4."]}, "run_times": {"this_property": ["r²SCAN+rVV10 single point with electric field gradients (11 atoms, 245 k-points): 11 s on 16 vCPUs (AMD EPYC).", "r²SCAN+rVV10 single point (11 atoms, 245 k-points): 10 s on 16 vCPUs (AMD EPYC).", "Together these used 5.6 vCPU-minutes."]}}